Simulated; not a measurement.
{"formula": "Cs4PaO5", "space_group": "P-1", "property": "electric field gradients and quadrupole couplings", "method": {"name": "r²SCAN", "program": "dft", "known_error": "In our tests on 74 crystals, none a known magnet or with a U, 83 quadrupole couplings lay typically 10% from the measured ones, but small ones can be far off, and in four salts with nearly degenerate d orbitals Fe's Mössbauer splittings were mostly 1.6 to 3 times too large."}, "notes": ["The gradients are for atoms at rest. Vzz is the tensor's principal value of largest size. A coupling is the size of eQVzz/h, for the isotope's tabulated quadrupole moment Q (Stone, IAEA, INDC(NDS)-0833, 2021). A site's number counts its element's sites in the structure's order.", "Spin–orbit coupling is left out, which can move the gradients at and beside Pa. In our tests it moved some heavy elements' by next to nothing, and Bi's in Bi₂Se₃ by over half.", "The gradients are those of the magnetic state, whose order, uneven filling of the orbitals or slight distortion can give a site a gradient or an asymmetry that the structure's symmetry forbids. Where it makes a site's atoms differ, the largest is given. An NQR line leaves out the hyperfine field of that order, which would split it.", "The remaining notes are on the crystal's structure and ground state.", "Few compounds of Pa have been made, so a missing competing phase is likelier than usual.", "The ground state's band edges weren't searched for again with spin–orbit coupling, so its gap with that may be too wide. The ground state's two gaps alone don't show whether spin–orbit coupling has inverted the bands.", "By the formula's charges, its anions' p bands have holes, which r²SCAN tends to spread too far. A real crystal would probably trap those, on single anions or between two, and so have a wider gap.", "r²SCAN can choose the wrong magnetic order, or give one to a crystal that really has none."], "caution": "The crystal's structure or ground state is in some doubt; see the notes after the results.", "structure": {"cell": {"a": 7.155, "b": 7.189, "c": 10.56, "alpha": 109.73, "beta": 100.52, "gamma": 102.86}, "sites": [["Cs", "1a", 0, 0, 0], ["Cs", "1f", 0.5, 0, 0.5], ["Cs", "2i", 0.0003, 0.2008, 0.4034], ["Cs", "2i", 0.4832, 0.1994, 0.9025], ["Cs", "2i", 0.5004, 0.6042, 0.7055], ["Pa", "2i", 0.005, 0.592, 0.1879], ["O", "2i", 0.1705, 0.4441, 0.0352], ["O", "2i", 0.1865, 0.6921, 0.8448], ["O", "2i", 0.1897, 0.2725, 0.7053], ["O", "2i", 0.1945, 0.882, 0.2274], ["O", "2i", 0.1995, 0.5923, 0.3705]], "relaxed_in": "r²SCAN", "starting_structure": "a guess, made by putting other elements into another crystal's structure, and relaxing or resizing it with learned potentials"}, "values": {"sites": {"Cs1": {"Vzz_1e21_V_per_m2": -25.7, "asymmetry": 0.56, "isotope": "133Cs", "quadrupole_coupling_size_MHz": 2.13, "highest_NQR_line_MHz": 0.441}, "Cs2": {"Vzz_1e21_V_per_m2": -29.3, "asymmetry": 0.25, "isotope": "133Cs", "quadrupole_coupling_size_MHz": 2.43, "highest_NQR_line_MHz": 0.517}, "Cs3": {"Vzz_1e21_V_per_m2": 16.2, "asymmetry": 0.13, "isotope": "133Cs", "quadrupole_coupling_size_MHz": 1.35, "highest_NQR_line_MHz": 0.288}, "Cs4": {"Vzz_1e21_V_per_m2": -17.6, "asymmetry": 0.24, "isotope": "133Cs", "quadrupole_coupling_size_MHz": 1.46, "highest_NQR_line_MHz": 0.311}, "Cs5": {"Vzz_1e21_V_per_m2": -17.9, "asymmetry": 0.53, "isotope": "133Cs", "quadrupole_coupling_size_MHz": 1.48, "highest_NQR_line_MHz": 0.309}, "Pa": {"Vzz_1e21_V_per_m2": null}, "O1": {"Vzz_1e21_V_per_m2": -1.23, "asymmetry": 0.26, "Vzz_axis": "at 61° to its shortest bond (to Pa)", "isotope": "17O", "quadrupole_coupling_size_MHz": 0.761, "highest_NQR_line_MHz": 0.225}, "O2": {"Vzz_1e21_V_per_m2": 7.94, "asymmetry": 0.12, "Vzz_axis": "towards a neighbouring Pa", "isotope": "17O", "quadrupole_coupling_size_MHz": 4.92, "highest_NQR_line_MHz": 1.47}, "O3": {"Vzz_1e21_V_per_m2": 3.45, "asymmetry": 0.26, "Vzz_axis": "at 58° to its shortest bond (to Pa)", "isotope": "17O", "quadrupole_coupling_size_MHz": 2.14, "highest_NQR_line_MHz": 0.633}, "O4": {"Vzz_1e21_V_per_m2": 7.84, "asymmetry": 0.06, "Vzz_axis": "at 14° to its shortest bond (to Pa)", "isotope": "17O", "quadrupole_coupling_size_MHz": 4.85, "highest_NQR_line_MHz": 1.45}, "O5": {"Vzz_1e21_V_per_m2": 3.73, "asymmetry": 0.21, "Vzz_axis": "at 80° to its shortest bond (to Pa)", "isotope": "17O", "quadrupole_coupling_size_MHz": 2.31, "highest_NQR_line_MHz": 0.687}}}, "ground_state": {"method": "r²SCAN", "program": "dft", "energy_above_hull_meV_per_atom": 4, "magnetic_order": "antiferromagnetic", "kind_of_order_is_decided_in_this_method": false}, "notes_on_the_results": {"notes": ["In 10²¹ V/m², Vzz comes out as +95.1 (asymmetry 0.36) at Pa. That isn't given as a value, since the f shell may be partly filled, and this calculation can't be relied on for which of its orbitals are filled.", "By Löwdin's projections, O2's p orbital along the axis of Vzz holds 1.42 electrons, and the two across it 1.65 each on average; O4's p orbital along the axis of Vzz holds 1.42 electrons, and the two across it 1.65 each on average; O5's p orbital along the axis of Vzz holds 1.53 electrons, and the two across it 1.63 each on average. These counts move charge from anions to cations, so they compare only between sites with like neighbours, and to about 0.03 electron. In our tests such counts followed large changes of a gradient, but not always those of about 10%.", "The remaining notes are on the crystal's structure and ground state.", "Learned potentials relaxed some other structures of this formula and put them higher, and DFT didn't calculate them, so one may still be lower.", "The magnetic order is undecided, since the lowest states are too close to rank with confidence."]}, "run_times": {"this_property": ["r²SCAN single point with electric field gradients (40 atoms, 120 k-points, spin-polarised): 4.8 min on 16 vCPUs (Intel Xeon).", "r²SCAN single point (40 atoms, 120 k-points, spin-polarised): 5.2 min on 16 vCPUs (Intel Xeon).", "Together these used 2.7 vCPU-hours."]}}